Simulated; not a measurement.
{"formula": "Ca3MgAl", "space_group": "Pm-3m", "property": "electric field gradients and quadrupole couplings", "method": {"name": "r²SCAN", "program": "dft", "known_error": "In our tests on 74 crystals, 83 quadrupole couplings of various elements lay typically 10% from the measured ones, and within 25% four times in five, though small ones can be far off."}, "notes": ["The gradients are for atoms at rest. Vzz is the tensor's principal value of largest size. A coupling is the size of eQVzz/h, for the isotope's tabulated quadrupole moment Q (Stone, IAEA, INDC(NDS)-0833, 2021). A site's number counts its element's sites in the structure's order."], "caution": "Some of these results are doubtful; see the notes after them.", "values": {"sites": {"Ca1": {"Vzz_1e21_V_per_m2": 0.0}, "Ca2": {"Vzz_1e21_V_per_m2": 1.7, "asymmetry": 0.0, "isotope": "43Ca", "quadrupole_coupling_size_MHz": 1.68, "highest_NQR_line_MHz": 0.359}, "Mg": {"Vzz_1e21_V_per_m2": -0.95, "asymmetry": 0.0, "isotope": "25Mg", "quadrupole_coupling_size_MHz": 4.59, "highest_NQR_line_MHz": 1.38}, "Al": {"Vzz_1e21_V_per_m2": -3.14, "asymmetry": 0.0, "Vzz_axis": "along ⟨100⟩", "isotope": "27Al", "quadrupole_coupling_size_MHz": 11.1, "highest_NQR_line_MHz": 3.33}}}, "structure": {"cell": {"a": 7.771}, "sites": [["Ca", "1a", 0, 0, 0], ["Ca", "8g", 0.2701, 0.2701, 0.2701], ["Mg", "3d", 0.5, 0, 0], ["Al", "3c", 0, 0.5, 0.5]], "relaxed_in": "r²SCAN", "starting_structure": "a calculated one from the Alexandria database"}, "ground_state": {"method": "r²SCAN", "program": "dft", "energy_above_hull_meV_per_atom": 72, "magnetic_order": "none"}, "notes_on_the_results": {"notes": ["Among the atoms of Al, Vzz lies along 3 different directions.", "By Löwdin's projections, Al's p orbital along the axis of Vzz holds 1.15 electrons, and the two across it 0.95 each on average. These counts move charge from anions to cations, so they compare only between sites with like neighbours, and to about 0.03 electron. In our tests an imbalance of under 0.2 electron followed the gradient poorly.", "At Ca2 and Mg, a coarser mesh of k-points may change the gradient by up to a quarter, or by 0.04 × 10²¹ V/m² where it is small.", "The remaining notes are on the crystal's structure and ground state.", "Another structure of this formula, one from Alexandria in space group Cmcm, lies 28 meV per atom below the crystal."]}, "run_times": {"this_property": ["r²SCAN single point with electric field gradients (15 atoms, 500 k-points): 7 s on 16 vCPUs (Intel Xeon).", "r²SCAN single point with electric field gradients (15 atoms, 256 k-points): 20 s on 4 vCPUs (Intel Xeon).", "r²SCAN single point (15 atoms, 256 k-points): 23 s on 4 vCPUs (Intel Xeon).", "Together these used 4.7 vCPU-minutes."]}}